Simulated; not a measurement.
{"formula": "Na2Ta4O11", "space_group": "R-3c", "property": "lattice thermal conductivity", "of": {"temperature_K": 300}, "method": {"name": "the phonons' Boltzmann equation with three-phonon, four-phonon and isotope scattering, and wave-like tunnelling between branches, on forces from r²SCAN", "program": "The DFT code, phono3py 4.13 and FourPhonon 1.3, with our own scripts for the force constants", "known_error": "In our test of r²SCAN near 300 K on 7 crystals with such strongly damped phonons, it was typically a factor of 1.4 from the measured value, and mostly too low."}, "notes": ["The conductivity is a mean over directions, for the perfect lattice as it is at 0 K, whether or not that survives to this temperature.", "The force constants were fitted to the forces in 44 randomly displaced supercells, with Born charges found by perturbation theory with r²SCAN.", "The strongest bonds set the cubic forces' share, which says little of a loosely held atom.", "The carriers' medians are weighted by the heat that each mode carries, and that of the free path needn't be the product of the other two. These medians follow whichever modes still carry the heat, so more scattering can raise them.", "Branches are counted from the lowest at each wavevector.", "The phonons' mesh has 147 wavevectors, and a listed mode's share of the heat is that of all its equivalent wavevectors together. The modes nearest Γ also stand for the longer waves that the mesh misses, so their shares, and those of the lowest frequencies, depend on the mesh. The four-phonon rates are sampled at random, so the lifetime and share of a mode that is scattered mostly that way can be far off.", "Tunnelling between branches is in the conductivity, and is left out of the shares of the heat and of the medians.", "An element's sites are numbered in the order in which the structure lists them.", "Wavevectors q are in the reciprocal axes of the conventional cell.", "The values leave out spin–orbit coupling.", "The remaining notes are on the crystal's structure and ground state.", "In a wide-gap oxide of Ti, V, Nb, Ta, Mo or W, the gap in r²SCAN is typically 0 to 15% below the measured edge of absorption, by our tests.", "With spin–orbit coupling a gap in r²SCAN is usually too narrow, so it needn't be nearer the real one than the gap without."], "caution": "Some of these results are doubtful; see the notes after them.", "structure": {"cell": {"a": 6.212, "c": 36.685}, "sites": [["Na", "12c", 0, 0, 0.1655], ["Ta", "6b", 0, 0, 0], ["Ta", "18e", 0.3633, 0, 0.25], ["O", "12c", 0, 0, 0.0939], ["O", "18e", 0.752, 0, 0.25], ["O", "36f", 0.0319, 0.2775, 0.5307]], "relaxed_in": "r²SCAN", "starting_structure": "a measured one from the Crystallography Open Database"}, "values": {"conductivity_W_per_m_K": 1.8, "conductivity_by_axis_W_per_m_K": {"a": 1.4, "b": 1.4, "c": 2.6}, "isotopically_pure_conductivity_W_per_m_K": 1.8, "conductivity_in_100_nm_grains_W_per_m_K": 1.6, "conductivity_by_axis_within_one_100_nm_grain_W_per_m_K": {"a": 1.3, "b": 1.3, "c": 2.2}, "frequency_below_which_heat_is_carried_in_100_nm_grains_cm-1": {"50%": 78, "90%": 363}, "percent_of_heat_by_the_lowest_three_branches_in_100_nm_grains": 27, "lattice_thermal_diffusivity_mm2_per_s": 0.67, "isochoric_heat_capacity_MJ_per_m3_K": 2.64, "heat_carriers": {"median_free_path_nm": 5.1, "median_speed_km_per_s": 2.6, "median_lifetime_ps": 2.2, "percent_of_heat_capacity_that_carries_half_the_heat": 1.4}, "frequency_below_which_heat_is_carried_cm-1": {"50%": 69, "90%": 336}, "percent_of_heat_by_frequency_cm-1": {"0 to 50": 22, "50 to 100": 51, "100 to 150": 6, "150 to 200": 4, "200 to 250": 4, "250 to 300": 2, "300 to 350": 2, "350 to 400": 2, "400 to 450": 2, "450 to 500": 1, "over 500": 4}, "percent_of_heat_by_branch": {"1": 12, "2": 10, "3": 7, "4": 6, "5": 21, "6": 4, "7 to 102": 40}, "modes_that_carry_the_most_heat": [{"branch": 5, "at": "q = (0, 0, 1)", "equivalent_wavevectors": 2, "frequency_cm-1": 57, "speed_km_per_s": 5.9, "lifetime_ps": 14, "percent_of_heat": 13.1}, {"branch": 2, "at": "q = (0, 0, 1)", "equivalent_wavevectors": 2, "frequency_cm-1": 30, "speed_km_per_s": 2.9, "lifetime_ps": 20, "percent_of_heat": 4.7}, {"branch": 1, "at": "q = (0, 0, 1)", "equivalent_wavevectors": 2, "frequency_cm-1": 30, "speed_km_per_s": 2.9, "lifetime_ps": 20, "percent_of_heat": 4.7}, {"branch": 5, "at": "q = (1/7, 0, 1)", "equivalent_wavevectors": 6, "frequency_cm-1": 69, "speed_km_per_s": 4.1, "lifetime_ps": 3.3, "percent_of_heat": 3.4}, {"branch": 3, "at": "q = (1/7, 0, 0)", "equivalent_wavevectors": 6, "frequency_cm-1": 44, "speed_km_per_s": 3.9, "lifetime_ps": 2.5, "percent_of_heat": 2.5}, {"branch": 1, "at": "q = (0, 1/7, 1)", "equivalent_wavevectors": 6, "frequency_cm-1": 34, "speed_km_per_s": 2.9, "lifetime_ps": 3.3, "percent_of_heat": 1.7}, {"branch": 5, "at": "q = (0, 1/7, 1)", "equivalent_wavevectors": 6, "frequency_cm-1": 67, "speed_km_per_s": 3.3, "lifetime_ps": 2.6, "percent_of_heat": 1.7}, {"branch": 8, "at": "q = (3/7, 1/7, 0)", "equivalent_wavevectors": 12, "frequency_cm-1": 90, "speed_km_per_s": 2.8, "lifetime_ps": 2.5, "percent_of_heat": 1.6}], "heat_capacity_weighted_anharmonic_linewidth_percent_of_frequency": 6.1, "that_linewidth_without_four_phonon_scattering_percent": 4.0, "cubic_forces_at_classical_thermal_displacements_percent_of_harmonic": 13, "four_phonon_percent_of_heat_carrying_phonons_scattering": 24, "tunnelling_percent_of_conductivity": 39}, "ground_state": {"method": "r²SCAN", "program": "dft", "energy_above_hull_meV_per_atom": 0, "magnetic_order": "none"}, "notes_on_the_results": {"notes": ["The conductivity would be 37% higher without four-phonon scattering, and unchanged in the relaxation-time approximation.", "Our own correction for the longest sound waves, which phono3py's mesh samples poorly, gives 10% of the conductivity.", "The grains' walls are taken to scatter every phonon. The conductivity in grains includes 0.69 W/(m K) of tunnelling, which was calculated again with the walls' scattering added to the modes' widths. The values by axis within one grain include tunnelling.", "Tunnelling isn't calculated again for the mean values without four-phonon scattering and with one isotope of each element, but is held at 0.69 W/(m K).", "By the fitted force constants, the lowest optical mode at Γ is 58 cm⁻¹, moving the atoms mostly perpendicular to c, with 88% of its kinetic energy on Ta (88% on Ta2) and 11% on O; and the lowest mode of the waves that double the cell, at q = (0, 0, 3/2), is 42 cm⁻¹, moving the atoms mostly perpendicular to c, with 81% of its kinetic energy on Ta (71% on Ta2) and 15% on O. A mode can be low because its atoms are heavy, so these shares needn't show which atom is held most loosely.", "At 300 K its phonons are strongly damped. Heat then also shifts their frequencies, which is left out, and can change the value by a third or more.", "A separate calculation of its harmonic spectrum, by frozen waves, found no imaginary mode at its own wavevectors.", "The remaining notes are on the crystal's structure and ground state.", "The ground state's band edges weren't searched for again with spin–orbit coupling, so its gap with that may be too wide."]}, "run_times": {"this_property": ["Drawing of randomly displaced supercells: 2 s on 4 vCPUs (Intel Xeon).", "r²SCAN single point, 48 runs: from 7 s (102 atoms, 2 k-points) to 52 s (170 atoms, 6 k-points) on 16 vCPUs (AMD EPYC), summing to 14 min.", "r²SCAN DFPT permittivity and Born charges with their ground state (34 atoms, 32 k-points, further k-points of its own for the field's response): 20 s on 16 vCPUs (AMD EPYC).", "phono3py and FourPhonon, phonon Boltzmann transport with three-phonon scattering and randomly sampled four-phonon processes, after a fit of force constants to given forces (34 atoms, 147 three-phonon q-points): 8.2 min on 16 vCPUs (AMD EPYC).", "Together these used 5.9 vCPU-hours."]}}